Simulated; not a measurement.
{"formula": "Ag2PS5", "space_group": "Cm", "property": "plasma frequency and Fermi velocity", "method": {"name": "r²SCAN+rVV10", "program": "The DFT code and BoltzTraP2 26.3.1", "known_error": "In our tests on 28 metals, its plasma frequencies missed the measured ones by 13% in the median and were mostly too high, most of all in the magnets Fe and FeSn, at 1.7 and 2.6 times the measured."}, "notes": ["BoltzTraP2 interpolated the bands from 897 irreducible k-points. The sums over the Fermi surface are at 300 K, without spin–orbit coupling. The plasma frequency is Drude's, unscreened. All electrons are taken to have one mean free path λ, which isn't calculated. Correlations that make electrons heavier are left out."], "caution": "The crystal's structure or ground state is in some doubt; see the notes after the results.", "values": {"plasma_frequency_eV": 2.06, "rms_fermi_velocity_1e5_m_per_s": 3.27, "resistivity_times_mean_free_path_1e-16_ohm_m2": 39.5, "lowest_plasma_frequency_eV": 0.61, "highest_plasma_frequency_eV": 2.6, "resistivity_times_mean_free_path_along_best_axis_1e-16_ohm_m2": 24.4, "resistivity_times_mean_free_path_along_worst_axis_1e-16_ohm_m2": 335}, "structure": {"cell": {"a": 7.622, "b": 9.842, "c": 5.519, "beta": 122.11}, "sites": [["Ag", "4b", 0, 0.2363, 0], ["P", "2a", 0.2551, 0, 0.6144], ["S", "2a", -0.1034, 0, 0.7905], ["S", "2a", 0.4312, 0, 0.0421], ["S", "2a", 0.9248, 0, 0.4476], ["S", "4b", 0.3099, 0.18, 0.4817]], "relaxed_in": "r²SCAN+rVV10", "starting_structure": "a calculated one from the Alexandria database"}, "ground_state": {"method": "r²SCAN+rVV10", "program": "dft", "energy_above_hull_meV_per_atom": 106, "magnetic_order": "none"}, "notes_on_the_results": {"notes": ["The plasma frequency is 2.60 eV along b, 2.37 at 6° from the normal to the ab plane and 0.61 at 6° from a, with a root mean square of 2.06. On their own k-mesh, these sums have 0.33 states per eV and atom at the Fermi level.", "The resistivity times λ is 24.4 × 10⁻¹⁶ Ω m² along b, 31.2 at 8° from the normal to the ab plane and 335 at 8° from a, with a harmonic mean of 39.5.", "The remaining notes are on the crystal's structure and ground state.", "The crystal's relaxation moved far from the starting structure."]}, "run_times": {"this_property": ["r²SCAN+rVV10 single point with band energies, 5 runs (8 atoms, 252 k-points): from 11 s (bands at 128 k-points) to 28 s (bands at 897 k-points) on 16 vCPUs (AMD EPYC), summing to 94 s.", "BoltzTraP2, band interpolation and Boltzmann transport, 3 runs (8 atoms, 2 bands): from 3 s (128 irreducible k-points) to 5 s (897 irreducible k-points) on 4 vCPUs (AMD EPYC), summing to 11 s.", "Together these used 26 vCPU-minutes."]}}